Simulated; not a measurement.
{"compound": "Co(nbd)(C5H5)", "formula": "C12H13Co", "g_per_mol": 216.2, "ligands_with_charges_guessed_from_their_bond_lengths": {"nbd": "C1=CC2C=CC1C2, bound by 4 C", "C5H5": "c1cc[cH-]c1, bound by 5 C"}, "crystal": "The start is a measured structure (at 150 K, Hamilton et al., 2016, doi:10.1021/acs.inorgchem.6b01146; COD 4348385). Some of its sites were disordered, and only one of each was kept. As it's used here, it's in C2/c and is made of molecules, with 8 C12H13Co in a primitive cell.", "method": "Plane-wave PAW DFT in VASP 6.6.1, at 520 eV, without spin–orbit coupling. rev-vdW-DF2 relaxed the crystal, with its cell and in its starting symmetry unless a mode at Γ proved clearly unstable, and the free molecule. r²SCAN-D4, r²SCAN+rVV10 and, in all but the dearest crystals, PBE0-D4 are single points on those structures. The compound is taken to stay this crystal and to evaporate whole: melting, other crystal forms, the loss of a ligand and decomposition weren't calculated, so a value doesn't show that it can be sublimed. Each molecule is in a cube that keeps it over 9 Å from its images, with a dipole correction. The crystal's k-mesh is 3×1×1 for its energies, in a primitive cell of 5.8×17.4×18.2 Å, and repeats over at least 10.5 Å for its relaxation. PBE0's exact exchange is cut off at 7 Å in both phases. No larger or smaller molecule was tried in the vapour. Its vibrations weren't calculated, so it has no vapour pressure, and the crystal's stability is untested.", "known_errors": ["In a check against measurements, rev-vdW-DF2 met our marks for enthalpies and temperatures, but missed our mark for changes between like compounds. They're mostly halides, carbonyls, cyclopentadienyls and β-diketonates, with no amide or alkoxide. Some vibrations, single points and gases' shapes were redone after its first scores.", "On 69 measured crystals the enthalpy's mean error was 13% in rev-vdW-DF2, 13% in r²SCAN-D4, 19% in r²SCAN+rVV10 and 11% in PBE0-D4, with biases of +8%, +3%, +17% and +3%. Part of that is the measurements', as two of one compound differ by 13% on average, in the 39 that have several. In rev-vdW-DF2 the change between 92 like pairs was off by 14 kJ/mol (81% of its mean size), with the right sign in 40 of the 53 changes of 10 kJ/mol or more.", "On 29, the kelvins at which a measured pressure is reached were off by 8%, 12%, 8% and 12%, in that order of methods, and the pressures by a mean 1.0, 1.6, 1.0 and 1.7 powers of ten. For the 16 metal-organics, hypothetical packings included, log10 of the calculated pressure over the measured one averaged +1.2, +1.9, +0.1 and +2.4, and 9 M(acac)3's entropies of sublimation were 12 to 20% too high, which r²SCAN+rVV10's high enthalpies offset.", "Hypothetical packings were off by 24% in 25 enthalpies and 15% in 6 temperatures, in rev-vdW-DF2. The worst temperature, ZrBr4's, was off by -44%.", "A second DFT program, our DFT code, repeated 44 early crystals' static energies on the same structures. It differed by a mean 1.5% in r²SCAN+rVV10, but was always lower in rev-vdW-DF2: by 4 to 7% for compounds with carbon, and by up to 18% for halides.", "In small crystals, 680 eV (six tested) or finer grids (five) moved the static energies by 0.6% at most. Another 3 Å on the least vacuum and the mesh's least repeat (eleven) moved them by up to 0.3%, or 2% in SbI3. A larger cell for the vibrations moved six crystals' entropies by up to 1.6%, and their lowest optical modes by up to 7%, but in 39 whose first cell had forces of over 0.04 eV/Å it moved the entropy by up to 6%, and in 17 of those a low mode by 10 to 58%. ", "For a random 30 early molecules of over 35 atoms, a longer search of the gas's shapes, from another seed, gained at most 0.6 kJ/mol (0.3% of the static energy). "], "spin": {"net_unpaired_electrons": "0", "about": "No other spin of the crystal's own molecule was calculated."}, "sublimation": [{"change": "Co(nbd)(C5H5), crystal → Co(nbd)(C5H5), gas", "static_energy_kJ_per_mol": {"rev-vdW-DF2": 88.2, "r²SCAN-D4": 80.2, "r²SCAN+rVV10": 92.6, "PBE0-D4": 78.6, "range": "14.0 kJ/mol, 16% of their mean size"}, "enthalpy_at_298_K_kJ_per_mol_guessed_as_2RT_less": {"rev-vdW-DF2": 83.2, "r²SCAN-D4": 75.3, "r²SCAN+rVV10": 87.7, "PBE0-D4": 73.6, "range": "14.1 kJ/mol, 18% of their mean size"}}], "parts_of_the_first_static_energy_kJ_per_mol": {"parting_the_rigid_molecules_in_rev-vdW-DF2": 88.8, "their_relaxing_in_the_gas_in_rev-vdW-DF2": -0.6, "the_D4_term_of_r²SCAN-D4": 53.6, "the_D4_term_of_PBE0-D4": 88.0}, "in_rev-vdW-DF2": {"mean_bonds_Å": {"measured": {"Co–C": 2.05}, "relaxed_crystal": {"Co–C": 2.041}, "gas": {"Co–C": 2.036}}, "crystal": {"density_g_per_cm3": 1.601, "short_contacts_between_molecules_Å": {"C···H": 2.64, "H···H": 2.15, "C···C": 3.53, "Co···C": 4.08}, "space_group": "C2/c", "hall_symbol": "-C 2yc", "cell_Å_and_degrees": [34.312, 5.843, 23.852, 90.0, 131.388, 90.0], "fractional_sites": "Co 0.6545 0.9793 0.2061; Co 0.0612 0.9916 0.3989; C 0.7204 0.7656 0.3837; C 0.7072 0.0117 0.3518; C 0.6933 0.6496 0.3073; C 0.7250 0.0096 0.3072; C 0.6485 0.9942 0.2841; C 0.7163 0.7824 0.2793; C 0.6398 0.7675 0.2562; C 0.6589 0.0334 0.1254; C 0.6506 0.2500 0.1448; C 0.6160 0.8857 0.0974; C 0.6034 0.2360 0.1303; C 0.5822 0.0102 0.1020; C 0.1784 0.8091 0.4553; C 0.1284 0.9042 0.3804; C 0.1575 0.8285 0.4959; C 0.1183 0.1226 0.4053; C 0.0861 0.7566 0.3680; C 0.1366 0.0750 0.4777; C 0.1045 0.7088 0.4407; C 0.0091 0.2630 0.3526; C 0.0281 0.2124 0.4260; C 0.9840 0.0647 0.3072; C 0.0149 0.9818 0.4263; C 0.9885 0.8886 0.3532; H 0.2022 0.2221 0.4069; H 0.7626 0.7324 0.4254; H 0.7202 0.1555 0.3901; H 0.6934 0.4622 0.3045; H 0.7508 0.1374 0.3133; H 0.1192 0.6113 0.2728; H 0.7342 0.7024 0.2598; H 0.1026 0.1783 0.2196; H 0.6924 0.9907 0.1315; H 0.6765 0.3974 0.1676; H 0.6104 0.7121 0.0765; H 0.5866 0.3705 0.1401; H 0.5468 0.9442 0.0875; H 0.1866 0.6301 0.4510; H 0.2127 0.9180 0.4802; H 0.1273 0.9222 0.3336; H 0.1829 0.7757 0.5546; H 0.1110 0.2912 0.3802; H 0.0563 0.6624 0.3164; H 0.1454 0.1988 0.5190; H 0.0917 0.5719 0.4562; H 0.0144 0.4238 0.3353; H 0.0498 0.3279 0.4738; H 0.9657 0.0490 0.2488; H 0.0234 0.8917 0.4733; H 0.9738 0.7145 0.3356"}, "gas": {"Co(nbd)(C5H5)": {"search": "The learned potential OrbMol-v2 relaxed 16 shaken starts, with any groups turned, and no other isomer tried. DFT relaxed the shape that it has in the crystal's start, and the potential's lowest. They ended within 0.3 kJ/mol. One ring was then turned halfway to its next atom and it was relaxed again, which gained under 0.3 kJ/mol, if anything.", "ligand_atoms_at_bonding_distance": "Co has 9 C", "dipole_D": 0.27, "structure_Å": "Co -0.243 -0.221 0.164; C 2.012 1.852 -1.424; C 1.931 1.299 0.018; C 0.722 1.142 -1.895; C 0.479 1.626 0.408; C 1.717 -0.204 -0.224; C -0.280 1.528 -0.793; C 0.958 -0.303 -1.426; C -2.138 -0.326 0.939; C -1.193 -0.602 1.986; C -1.977 -1.305 -0.092; C -0.429 -1.732 1.596; C -0.899 -2.158 0.306; H 2.911 1.508 -1.964; H 1.935 2.952 -1.465; H 2.715 1.584 0.730; H 0.399 1.283 -2.934; H 0.188 2.145 1.322; H 2.310 -0.994 0.238; H -1.264 1.960 -0.980; H 0.860 -1.182 -2.064; H -2.850 0.498 0.931; H -1.070 -0.028 2.901; H -2.559 -1.383 -1.007; H 0.386 -2.181 2.158; H -0.494 -2.987 -0.271"}}}, "run_times": ["r²SCAN single point on a molecule, to choose its spin, in VASP (26 atoms): 55 s on 16 vCPUs (AMD EPYC).", "rev-vdW-DF2 relaxation of a crystal and its cell in VASP (208 atoms): 3,103 s on 32 vCPUs (AMD EPYC).", "single points on a crystal, up to r²SCAN+rVV10, in VASP (208 atoms): 1,398 s on 32 vCPUs (AMD EPYC).", "single points on a crystal, up to PBE0, in VASP (208 atoms): 5,440 s on 32 vCPUs (AMD EPYC).", "rev-vdW-DF2 single point on a molecule in its crystal's shape, in VASP, 2 runs (26 atoms): 109 to 191 s each on 16 vCPUs (AMD EPYC, Intel Xeon).", "a search of a molecule's shapes, with the learned potential OrbMol-v2 (26 atoms): 58 s on 8 vCPUs (Intel Xeon).", "rev-vdW-DF2 relaxation of a molecule in VASP, 3 runs (26 atoms): 385 to 756 s each on 16 vCPUs (AMD EPYC, Intel Xeon).", "single points on a molecule, up to r²SCAN+rVV10, in VASP (26 atoms): 251 s on 16 vCPUs (AMD EPYC).", "single points on a molecule, up to PBE0, in VASP (26 atoms): 149 s on 16 vCPUs (AMD EPYC)."]}